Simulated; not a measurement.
{"material": "Pt(111) on ZrSi(210) (FeB structure)", "family": "metal films on ceramics with which they would react", "design": {"metal": "Pt(111)", "substrate": "ZrSi(210)"}, "interface": "Pt(111) on ZrSi(210) (FeB structure)", "metal_structure": "fcc", "model": "A clean film on a clean face, at 0 K. It is strained to a common cell with at least six of its atoms to a layer, and never to a smaller one or a multiple of that, even where the two lattices match, so it usually meets the face at many different sites. The work of adhesion is the work to part them, or twice the metal's surface energy if that is less. The contact angle follows from it by the Young–Dupré equation.", "method": "r²SCAN+rVV10 with PAW at 450 eV, in the DFT code. The learned potential PET-MAD searched for the face's reconstruction and the film's placing, and DFT relaxed the lowest that it found, with the ceramic's lower half held and the film's outer layers rigid. There is no dipole correction. Each material's crystal and surface energy, and an insulator's band edges, were calculated once beforehand, and aren't among this design's timed runs.", "check_against_measurements": {"summary": "This method failed its check. On 45 pairs that would react, changes in the work of adhesion were 1.3 J/m² from those of liquid drops, mostly read at second hand, where 0.45 was allowed and predicting none gives 0.94. Under half of the large changes had the right sign. The drops' works were divided by 0.78, for temperature. A real drop lies on the products of its reaction, while this film lies on the unreacted crystal. The angle was not scored, and the height and any barrier are unchecked.", "properties": {}}, "warnings": ["To fit the cell, the film is strained by over 7% in one direction, far more than a thick film would hold. The work to part is that strained film's, while the metal's surface energy, which sets the contact angle and caps the work of adhesion, is the unstrained one."], "work_of_adhesion_J_per_m2": 4.2, "work_to_part_J_per_m2": 4.68, "work_to_part_before_sides_relax_J_per_m2": 5.43, "work_to_part_by_PET_MAD_J_per_m2": 4.16, "given_back_as_sides_relax_J_per_m2": {"film": 0.57, "ceramic": 0.18}, "contact_angle_degrees": 0, "metal_surface_energy_J_per_m2": 2.1, "ceramic_surface_energy_mean_of_both_faces_J_per_m2": 1.79, "first_layer_above_highest_ceramic_atom_angstrom": 1.58, "first_layer_to_nearest_ceramic_atom": {"Pt–Si": {"least_angstrom": 2.39, "mean_angstrom": 2.44, "film_atoms": 8, "film_atoms_near_the_least": 8, "near_means_within_angstrom": 0.35}, "Pt–Zr": {"least_angstrom": 2.71, "mean_angstrom": 2.84, "film_atoms": 8, "film_atoms_near_the_least": 8, "near_means_within_angstrom": 0.35}}, "in_the_top_angstrom_of_a_cell_of_the_bare_face": "4 Si and 4 Zr", "area_angstrom2": 54.7, "film_principal_strains": [0.0718, -0.0442], "angle_as_laid_between_film_shortest_in_plane_bond_and_face_shortest_repeat_degrees": 0.0, "k_mesh": [5, 3, 1], "crystals": ["ZrSi is indexed in Pnma, with a = 6.993 Å, b = 3.785 Å, c = 5.306 Å, as DFT relaxed it. It started from the Materials Project's entry mp-893, which PET-MAD relaxed first."], "structure_relaxed_by_PET_MAD": {"cell_angstrom": [[0.0, 5.306, 0.0], [-10.306, 0.0, 0.0], [0.0, 0.0, 28.329]], "elements": ["Si", "Si", "Zr", "Zr", "Zr", "Zr", "Si", "Si", "Si", "Si", "Zr", "Zr", "Zr", "Zr", "Si", "Si", "Si", "Si", "Zr", "Zr", "Zr", "Zr", "Si", "Si", "Si", "Si", "Zr", "Zr", "Zr", "Zr", "Si", "Si", "Pt", "Pt", "Pt", "Pt", "Pt", "Pt", "Pt", "Pt", "Pt", "Pt", "Pt", "Pt", "Pt", "Pt", "Pt", "Pt", "Pt", "Pt", "Pt", "Pt", "Pt", "Pt", "Pt", "Pt", "Pt", "Pt", "Pt", "Pt", "Pt", "Pt", "Pt", "Pt"], "positions_angstrom": [[-3.272, 1.898, 5.5], [-8.425, 0.754, 5.5], [-0.593, 2.005, 5.85], [-5.746, 0.648, 5.85], [-2.663, 4.64, 6.326], [-7.816, 3.319, 6.326], [-5.083, 3.349, 6.205], [-10.236, 4.609, 6.206], [-6.059, 1.963, 8.141], [-0.906, 0.69, 8.142], [-3.336, 1.999, 8.307], [-8.488, 0.654, 8.307], [-5.422, 4.644, 8.825], [-0.268, 3.316, 8.825], [-7.848, 3.38, 8.988], [-2.694, 4.579, 8.988], [-8.771, 1.912, 10.713], [-3.619, 0.745, 10.713], [-6.053, 1.999, 10.874], [-0.901, 0.657, 10.874], [-8.099, 4.632, 11.51], [-2.944, 3.329, 11.514], [-0.213, 3.37, 11.52], [-5.366, 4.594, 11.522], [-6.328, 0.665, 13.263], [-1.173, 1.996, 13.264], [-8.754, 2.005, 13.488], [-3.603, 0.657, 13.49], [-0.51, 4.703, 13.852], [-5.663, 3.263, 13.855], [-2.96, 3.329, 14.348], [-8.113, 4.637, 14.346], [-1.581, 6.875, 15.597], [-9.391, 5.972, 15.968], [-6.735, 6.4, 15.6], [-4.45, 4.672, 15.89], [-1.818, 9.582, 16.206], [-9.605, 8.592, 15.886], [-6.973, 8.998, 16.206], [-4.236, 7.289, 15.966], [-2.864, 8.037, 18.279], [-10.748, 6.706, 18.222], [-8.126, 7.859, 18.315], [-5.594, 6.568, 18.223], [-2.973, 5.412, 18.317], [-10.537, 9.366, 18.369], [-8.016, 5.235, 18.283], [-5.384, 9.214, 18.368], [-3.81, 9.29, 20.562], [-1.234, 7.964, 20.562], [-8.963, 9.29, 20.562], [-6.387, 7.964, 20.562], [-3.81, 6.637, 20.562], [-1.234, 5.31, 20.562], [-8.963, 6.637, 20.562], [-6.387, 5.31, 20.562], [-2.092, 6.637, 22.829], [-9.822, 5.31, 22.829], [-7.246, 6.637, 22.829], [-4.669, 5.31, 22.829], [-2.092, 9.29, 22.829], [-9.822, 7.964, 22.829], [-7.246, 9.29, 22.829], [-4.669, 7.964, 22.829]]}, "structure_relaxed_by_DFT": {"cell_angstrom": [[0.0, 5.306, 0.0], [-10.306, 0.0, 0.0], [0.0, 0.0, 28.329]], "elements": ["Si", "Si", "Zr", "Zr", "Zr", "Zr", "Si", "Si", "Si", "Si", "Zr", "Zr", "Zr", "Zr", "Si", "Si", "Si", "Si", "Zr", "Zr", "Zr", "Zr", "Si", "Si", "Si", "Si", "Zr", "Zr", "Zr", "Zr", "Si", "Si", "Pt", "Pt", "Pt", "Pt", "Pt", "Pt", "Pt", "Pt", "Pt", "Pt", "Pt", "Pt", "Pt", "Pt", "Pt", "Pt", "Pt", "Pt", "Pt", "Pt", "Pt", "Pt", "Pt", "Pt", "Pt", "Pt", "Pt", "Pt", "Pt", "Pt", "Pt", "Pt"], "positions_angstrom": [[-3.272, 1.898, 5.5], [-8.425, 0.754, 5.5], [-0.593, 2.005, 5.85], [-5.746, 0.648, 5.85], [-2.663, 4.64, 6.326], [-7.816, 3.319, 6.326], [-5.083, 3.349, 6.205], [-10.236, 4.609, 6.206], [-6.059, 1.963, 8.141], [-0.906, 0.69, 8.142], [-3.336, 1.999, 8.307], [-8.488, 0.654, 8.307], [-5.422, 4.644, 8.825], [-0.268, 3.316, 8.825], [-7.848, 3.38, 8.988], [-2.694, 4.579, 8.988], [-8.797, 1.908, 10.71], [-3.644, 0.746, 10.71], [-6.081, 1.993, 10.873], [-0.927, 0.661, 10.873], [-8.147, 4.628, 11.486], [-2.994, 3.332, 11.486], [-0.26, 3.366, 11.52], [-5.412, 4.594, 11.52], [-6.409, 0.672, 13.235], [-1.256, 1.983, 13.235], [-8.827, 1.984, 13.469], [-3.674, 0.67, 13.47], [-0.568, 4.692, 13.835], [-5.72, 3.27, 13.836], [-3.021, 3.353, 14.322], [-8.175, 4.608, 14.322], [-1.612, 6.849, 15.567], [-9.423, 5.933, 15.958], [-6.766, 6.424, 15.566], [-4.442, 4.712, 15.896], [-1.826, 9.548, 16.195], [-9.595, 8.557, 15.896], [-6.978, 9.032, 16.197], [-4.269, 7.336, 15.959], [-2.861, 8.007, 18.242], [-10.713, 6.716, 18.182], [-8.116, 7.881, 18.296], [-5.56, 6.556, 18.182], [-2.963, 5.393, 18.295], [-10.557, 9.37, 18.326], [-8.015, 5.267, 18.243], [-5.402, 9.208, 18.326], [-3.864, 9.29, 20.5], [-1.288, 7.963, 20.5], [-9.018, 9.29, 20.5], [-6.441, 7.963, 20.5], [-3.864, 6.637, 20.5], [-1.288, 5.31, 20.5], [-9.018, 6.637, 20.5], [-6.441, 5.31, 20.5], [-2.147, 6.637, 22.766], [-9.876, 5.31, 22.766], [-7.3, 6.637, 22.766], [-4.723, 5.31, 22.766], [-2.147, 9.29, 22.766], [-9.876, 7.963, 22.766], [-7.3, 9.29, 22.766], [-4.723, 7.963, 22.766]]}, "work_of_adhesion_is_capped": "The calculated work to part is larger than the metal's own work of cohesion, so the work of adhesion is the latter. The work to part is the interface's, and a margin of under about 0.1 J/m² doesn't settle which would break first.", "notes_on_the_results": {"warnings": ["The ceramic itself would cleave for less than the work of adhesion, at 3.58 J/m².", "By PET-MAD's energies of known phases, these two would react, by 0.67 eV an atom. This is their contact before any new phase has grown."]}, "run_times": ["search of a film's placings with PET-MAD (64 atoms): 54 s on 16 vCPUs (Intel Xeon).", "r²SCAN+rVV10 relaxation of a slab, 5 runs (32 to 64 atoms): 52 to 444 s each on 16 vCPUs (AMD EPYC, Intel Xeon)."]}